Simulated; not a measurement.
{"material": "amorphous Sc₀.₉Si₀.₁O₁.₅₅ on Ge", "family": "amorphous insulators on silicon, germanium and other cubic channels", "design": {"channel": "Ge", "host": "Sc", "guest": "Si", "share": 0.1, "nitrogen": 0}, "what": "band alignment of amorphous Sc₀.₉Si₀.₁O₁.₅₅ and Ge(001), as the mean of 10 stacks", "method": "A stack is periodic, with two abrupt interfaces on Ge(001), and has no native oxide, interlayer or hydrogen. No fixed charge is added. The insulator has just enough extra anions to take the electrons of the faces' cut bonds. The insulator was melted and quenched between the faces by the learned potential PET-MAD, with every mass set to 25 u, under restraints that keep the channel whole, its back bonds free of anions, the anions apart and the film unpolarised. Then r²SCAN relaxed it for up to about eight steps at one k-point, with the channel's inner planes held, and lined up the two sides by the potentials at their atoms. The insulator's edges are medians over 6 cells of the glass alone, which PET-MAD quenched and r²SCAN relaxed. They are from PBE0 with 1/ε∞ of exact exchange, in one snapshot of PET-MAD's zero-point and 300 K vibrations. The channel's edges are HSE06's at r²SCAN's lattice, with the valence edge raised as spin–orbit coupling raises r²SCAN's. The code is our DFT code, but for the channel's lattice and spin–orbit shift and the glass's ε∞, which are VASP's. VASP is version 6.6.1, in our patched build r9 for the channel, and our patched build r10 for the permittivity. Stacks and cells of the glass are tested by their structures, with limits of our own, and those that fail are left out of the means. A stack fails if no chain of bonds leads through its insulator, if it holds a molecule of N₂, or if it partly crystallised. A cell of the glass fails for either of the last two reasons, and also counts as partly crystallised if neighbouring cations' bond-order vectors q₆ overlap by over 0.5 on average. One with a bond between two anions is also run in r²SCAN on 2×2×2 k-points, and fails unless it has a gap of at least 0.5 eV there. Any that fail several tests are counted under only one. The method's own check against measurements was made without these tests. In 1 of the 6 cells of the glass that count, the conduction edge passes over a different number of empty levels in the snapshot than at rest, so its shift with the vibrations is partly a change of level. PET-MAD gives forces in two ways, as the gradient of its energy and by a quicker direct prediction, which needn't agree with it. The glass alone was quenched with the gradient. The stacks, and the glasses in the method's own check against measurements, were quenched with the direct forces. On average, the middles of the stacks' films are 90% as dense as the glass. In 2 of the 10 stacks that count, the potential bends inside the channel as if that had lost electrons to the film. The optical permittivity is from r²SCAN in VASP.", "check_against_measurements": {"summary": "This method failed its check, against internal photoemission from one group on 12 channels and photoemission from seven groups on silicon. Between channels, a change in the insulator's conduction edge over the channel's valence edge was 0.68 eV off (root mean square), where 0.5 was allowed and predicting no change gives 0.70. A change of insulator was 0.69 eV off for electrons, against 0.64, and 0.87 for holes, against 0.92. Without silica, both were about twice as far off as predicting no change. Against internal photoemission, the conduction edges of insulators other than silica lay 0.5 eV too low on silicon, on average, and 0.5 eV too high on germanium. Barriers for holes were 0.7 eV too high on average, and Al₂O₃'s and HfO₂'s on silicon 0.9 to 2.3 eV too high. Nine of the alloy channels weren't compared, SiGe among them. The channel's gap, which the barrier for electrons subtracts, is unchecked, as are the density, the permittivity and the bonds.", "properties": {}}, "caveats": ["The potential feels no long-range field, and it sets where the ions near the interface end up, and so the interface's dipole. Melting eight pairs again in r²SCAN moved their mean barriers by up to 0.7 eV, and the standard errors leave that out.", "A stack has a gap if r²SCAN gives it over 0.3 eV at its one k-point. The others are averaged in, and the mean is unsound if they are the majority.", "By our own rule, a cell is partly crystallised if its cations' strongest Bragg peak is over half a perfect crystal's. Glassy ones have 0.15 to 0.4 of it, and some lie between.", "The hybrid's gaps of these glasses can miss those of real films by about 2 eV either way. Silica's is 9.9 eV against a measured 8.9 (Afanas'ev and Stesmans, 2000)."], "percent_of_stacks_with_a_gap": 100.0, "channel_gap_ev": 0.618, "values": {"electron_barrier_ev": 2.88, "hole_barrier_ev": 2.543, "insulator_gap_ev": 6.041, "density_g_cm3": 3.573, "optical_permittivity": 3.965}, "standard_errors_of_sampling": {"electron_barrier_ev": 0.072, "hole_barrier_ev": 0.083, "insulator_gap_ev": 0.071, "density_g_cm3": 0.018, "optical_permittivity": 0.026}, "standard_deviation_between_stacks_ev": 0.193, "with_the_glass_edges_from": {"r2scan": {"electron_barrier_ev": 2.064, "hole_barrier_ev": 1.604}, "hse06": {"electron_barrier_ev": 2.579, "hole_barrier_ev": 2.27}, "dielectric_dependent_pbe0_at_rest": {"electron_barrier_ev": 2.956, "hole_barrier_ev": 2.678}}, "tests_of_the_structures": {"stacks": {"calculated": 10, "passed": 10}, "cells_of_the_glass": {"calculated": 6, "passed": 6}}, "definitions": "The barrier for holes is the channel's valence edge less the insulator's, and that for electrons is the insulator's conduction edge less the channel's. By our own rule, the glass's valence edge passes over one filled level for every 20 anions, which in oxides usually puts it 0.2 to 0.7 eV under the highest, and with nitrogen can put it further. Its conduction edge passes over up to as many empty levels that are spread over fewer than ten atoms.", "run_times": ["r²SCAN and HSE06 on the channel's crystal in our DFT code (8 atoms): 44 s on 16 vCPUs (Intel Xeon).", "melt and quench of the insulator on the channel with PET-MAD, 10 runs (234 atoms): 520 to 1,463 s each on 16 vCPUs (AMD EPYC, Intel Xeon).", "r²SCAN relaxation of the stack in our DFT code, 10 runs (234 atoms): 180 to 473 s each on 16 vCPUs (AMD EPYC, Intel Xeon).", "melt, quench and vibrations of the glass with PET-MAD, on its energy's gradient, 6 runs (107 atoms): 3,267 to 3,553 s each on 4 vCPUs (AMD EPYC).", "r²SCAN relaxation of the glass in our DFT code, 6 runs (107 atoms): 120 to 359 s each on 16 vCPUs (AMD EPYC, Intel Xeon).", "levels of the glass in our DFT code, once with HSE06 and twice with dielectric-dependent PBE0, 6 runs (107 atoms): 250 to 1,252 s each on 16 vCPUs (AMD EPYC, Intel Xeon)."]}